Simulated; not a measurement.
{"formula": "Sc2SnP", "space_group": "Cmcm", "property": "electric field gradients and quadrupole couplings", "method": {"name": "r²SCAN", "program": "dft", "known_error": "In our tests on 74 crystals, 83 quadrupole couplings of various elements lay typically 10% from the measured ones, and within 25% four times in five, though small ones can be far off."}, "notes": ["The gradients are for atoms at rest. Vzz is the tensor's principal value of largest size. A coupling is the size of eQVzz/h, for the isotope's tabulated quadrupole moment Q (Stone, IAEA, INDC(NDS)-0833, 2021). A site's number counts its element's sites in the structure's order.", "Spin–orbit coupling is left out, which can move the gradients at and beside Sn. In our tests it moved some heavy elements' by next to nothing, and Bi's in Bi₂Se₃ by over half."], "caution": "Some of these results are doubtful; see the notes after them.", "structure": {"cell": {"a": 4.021, "b": 21.496, "c": 3.972}, "sites": [["Sc", "4c", 0, 0.0706, 0.25], ["Sc", "4c", 0, 0.308, 0.25], ["Sn", "4c", 0, 0.45, 0.25], ["P", "4c", 0, 0.1891, 0.25]], "relaxed_in": "r²SCAN", "starting_structure": "a guess, made by putting other elements into a known structure and scaling its cell"}, "values": {"sites": {"Sc1": {"Vzz_1e21_V_per_m2": -0.69, "asymmetry": 0.08, "Vzz_axis": "along b (towards a neighbouring P)", "isotope": "45Sc", "quadrupole_coupling_size_MHz": 3.67, "highest_NQR_line_MHz": 0.786}, "Sc2": {"Vzz_1e21_V_per_m2": -1.66, "asymmetry": 0.05, "Vzz_axis": "along b (towards a neighbouring P)", "isotope": "45Sc", "quadrupole_coupling_size_MHz": 8.85, "highest_NQR_line_MHz": 1.9}, "Sn": {"Vzz_1e21_V_per_m2": -15.2, "asymmetry": 0.98}, "P": {"Vzz_1e21_V_per_m2": -3.77, "asymmetry": 0.01}}}, "ground_state": {"method": "r²SCAN", "program": "dft", "energy_above_hull_meV_per_atom": 77, "magnetic_order": "none"}, "notes_on_the_results": {"notes": ["At Sn and P, a coarser mesh of k-points may change the gradient by up to a quarter, or by 0.04 × 10²¹ V/m² where it is small.", "Where the asymmetry is near 1, Vzz's sign and axis say little.", "The remaining notes are on the crystal's structure and ground state.", "Another structure of this formula, one from Alexandria in space group R-3m, lies 46 meV per atom below the crystal."]}, "run_times": {"this_property": ["r²SCAN single point with electric field gradients, 2 runs (8 atoms): 11 s (1,024 k-points) and 32 s (2,240 k-points) on 16 vCPUs (Intel Xeon)."]}}